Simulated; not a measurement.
{"formula": "Zr10Ga3Bi3", "space_group": "P-62m", "property": "electric field gradients and quadrupole couplings", "method": {"name": "r²SCAN", "program": "dft", "known_error": "In our tests on 74 crystals, 83 quadrupole couplings of various elements lay typically 10% from the measured ones, and within 25% four times in five, though small ones can be far off."}, "notes": ["The gradients are for atoms at rest. Vzz is the tensor's principal value of largest size. A coupling is the size of eQVzz/h, for the isotope's tabulated quadrupole moment Q (Stone, IAEA, INDC(NDS)-0833, 2021, and for Bi arXiv:2503.19488). A site's number counts its element's sites in the structure's order. The gradients are calculated with harder PAW data than usual, which can change the gradients at elements other than Bi by about a tenth.", "Spin–orbit coupling is left out, which can move the gradients at and beside Bi. In our tests it moved some heavy elements' by next to nothing, and Bi's in Bi₂Se₃ by over half."], "caution": "Some of these results are doubtful; see the notes after them.", "structure": {"cell": {"a": 8.406, "c": 5.759}, "sites": [["Zr", "3f", 0.2522, 0, 0], ["Zr", "3g", 0.7579, 0, 0.5], ["Zr", "4h", "1/3", "2/3", 0.2387], ["Ga", "3f", 0.6153, 0, 0], ["Bi", "3g", 0.3978, 0, 0.5]], "relaxed_in": "r²SCAN", "starting_structure": "a calculated one, made by putting other elements into a structure from the Materials Project or the Crystallography Open Database and relaxing it with the learned potential PET-OMat"}, "values": {"sites": {"Zr1": {"Vzz_1e21_V_per_m2": -8.9, "asymmetry": 0.2, "isotope": "91Zr", "quadrupole_coupling_size_MHz": 37.9, "highest_NQR_line_MHz": 11.3}, "Zr2": {"Vzz_1e21_V_per_m2": 3.18, "asymmetry": 0.24, "isotope": "91Zr", "quadrupole_coupling_size_MHz": 13.6, "highest_NQR_line_MHz": 4.02}, "Zr3": {"Vzz_1e21_V_per_m2": 1.54, "asymmetry": 0.0, "isotope": "91Zr", "quadrupole_coupling_size_MHz": 6.54, "highest_NQR_line_MHz": 1.96}, "Ga": {"Vzz_1e21_V_per_m2": 6.05, "asymmetry": 0.77, "isotope": "69Ga", "quadrupole_coupling_size_MHz": 25.0, "highest_NQR_line_MHz": 13.7}, "Bi": {"Vzz_1e21_V_per_m2": 23.5, "asymmetry": 0.94, "Vzz_axis": "along c", "isotope": "209Bi", "quadrupole_coupling_size_MHz": 240, "highest_NQR_line_MHz": 37.0}}}, "ground_state": {"method": "r²SCAN", "program": "dft", "energy_above_hull_meV_per_atom": 46, "magnetic_order": "none"}, "notes_on_the_results": {"notes": ["By Löwdin's projections, Bi's p orbital along the axis of Vzz holds 1.16 electrons, and the two across it 1.23 each on average. These counts move charge from anions to cations, so they compare only between sites with like neighbours, and to about 0.03 electron. In our tests an imbalance of under 0.2 electron followed the gradient poorly.", "At Zr1, Zr2, Zr3 and Ga, a coarser mesh of k-points may change the gradient by up to a quarter, or by 0.04 × 10²¹ V/m² where it is small.", "Where the asymmetry is near 1, Vzz's sign and axis say little."]}, "run_times": {"this_property": ["r²SCAN single point with electric field gradients (16 atoms, 704 k-points, 800 eV cutoff): 56 s on 16 vCPUs (AMD EPYC).", "r²SCAN single point with electric field gradients (16 atoms, 324 k-points, 800 eV cutoff): 3.0 min on 4 vCPUs (AMD EPYC).", "r²SCAN single point (16 atoms, 324 k-points): 60 s on 4 vCPUs (AMD EPYC).", "Together these used 31 vCPU-minutes."]}}